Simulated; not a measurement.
{"formula": "Sc5As2Se", "space_group": "Pnma", "property": "surface energy and work function", "of": {"face": "(0 1 0)", "termination": "As, with Sc at 0.38 Å beneath it as cut"}, "method": {"name": "r²SCAN on a slab", "program": "dft", "known_error": "In our r²SCAN tests, work functions were 0.2 eV too low on average and up to 0.7 (37 faces of 16 crystals), and five elements' mean surface energies within 21% of measurement; compounds' are untested."}, "notes": ["The surface stress is rough: in our test on one face of a metal, it went from 0.8 to 1.9 N/m with the mesh and the thickness.", "The cut parts a slightly buckled plane of atoms, and a face that ends in the whole plane can have very different values.", "The cut breaks 20.7 Sc–As (2.79 to 2.96 Å), 12.9 Sc–Sc (3.27 to 3.51 Å) and 5.2 Sc–Se (2.65 Å) bonds per nm², for the two new faces together.", "The slab is bare and stoichiometric. A learned potential (PET-OMat) chose its cut and starting positions, from which r²SCAN relaxed it. A reconstruction may have been missed, and no other thickness was tried."], "values": {"surface_energy_J_per_m2": 1.18, "work_function_eV": 3.68, "tensile_surface_stress_averaged_over_directions_N_per_m": 1.3, "outer_atoms_move_out_from_slab_middle_A": {"As": -0.16}}, "structure": {"cell": {"a": 10.726, "b": 8.114, "c": 7.215}, "sites": [["Sc", "4c", 0.0025, 0.25, 0.0267], ["Sc", "4c", 0.2204, 0.25, 0.3414], ["Sc", "4c", 0.2936, 0.25, 0.85], ["Sc", "8d", 0.0704, 0.0542, 0.6914], ["As", "8d", 0.1729, 0.5078, 0.0664], ["Se", "4c", 0.4822, 0.25, 0.0852]], "relaxed_in": "r²SCAN", "starting_structure": "a calculated one from the Alexandria database", "slab": {"atoms": 64, "thickness_A": 16.2, "surface_cell": {"a": 7.22, "b": 10.73, "gamma": 90.0}}}, "ground_state": {"method": "r²SCAN", "program": "dft", "energy_above_hull_meV_per_atom": 32, "magnetic_order": "none"}, "run_times": {"this_property": ["The learned potential PET-OMat, first guess at the structure, which DFT may not use (32 atoms): 9 s on 4 vCPUs (Intel Xeon).", "The learned potential PET-OMat, screening and relaxations of candidate slabs, 3 runs (at most 112 atoms): from 48 s (1 face) to 3.3 min (12 faces) on 16 vCPUs (AMD EPYC), summing to 5.8 min.", "r²SCAN relaxation in a fixed cell, 5 runs (cell with vacuum): from 81 s to 6.8 min (both of those: 64 atoms, 15 k-points, 6 steps) on 16 vCPUs (Intel Xeon), summing to 15 min.", "r²SCAN single point, 8 runs: from 63 s (32 atoms, 392 k-points) to 5.0 min (64 atoms, 28 k-points, cell with vacuum) on 16 vCPUs (Intel Xeon), summing to 15 min.", "r²SCAN single point (32 atoms, 390 k-points): 10 min on 4 vCPUs (Intel Xeon).", "Together these used 10 vCPU-hours.", "These runs were for 5 cuts of its faces together."]}}